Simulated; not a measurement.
{"formula": "NiCu", "space_group": "P-6m2", "property": "Bader charges", "method": {"name": "r²SCAN, with Bader's analysis of the density", "program": "our DFT code", "known_error": "In our tests on over 100 crystals, our DFT code's and VASP's mean charges of an element differed by 0.01 e in the median, and by about 0.3 e at most, in perchlorates, where our DFT code's match a calculation with all the electrons."}, "notes": ["A Bader charge is not an oxidation state: in a salt it's usually smaller, and in an alloy it also counts how the atoms share the space.", "Our own script averages the atoms' charges, and gives any maximum of the density on a bond between two like atoms of a non-metal or metalloid to those atoms.", "Electrons between the atoms, as in an electride, count as an atom's unless the density has a maximum there."], "caution": "The crystal's structure or ground state is in some doubt; see the notes after the results.", "structure": {"cell": {"a": 2.474, "c": 4.112}, "sites": [["Ni", "1a", 0, 0, 0], ["Cu", "1d", "1/3", "2/3", 0.5]], "relaxed_in": "r²SCAN", "starting_structure": "a calculated one from the Alexandria database"}, "values": {"mean_charges_e": {"Ni": -0.05, "Cu": 0.05}, "mean_basin_volumes_Å3": {"Ni": 11.1, "Cu": 10.7}}, "ground_state": {"method": "r²SCAN", "program": "our DFT code", "energy_above_hull_meV_per_atom": 56, "magnetic_order": "antiferromagnetic", "kind_of_order_is_decided_in_this_method": false}, "notes_on_the_results": {"notes": ["The remaining notes are on the crystal's structure and ground state.", "Another structure of this formula, one from the Materials Project in space group R-3m, lies 17 meV per atom below the crystal.", "The magnetic order is undecided, since the lowest states are too close to rank with confidence. DFT often gives a metal weak moments that the real one lacks, so this one's may not be real."]}, "run_times": {"this_property": ["Our DFT code, r²SCAN single point with Bader charges (4 atoms, 5,832 k-points, spin-polarised): 54 s on 4 vCPUs (AMD EPYC)."]}}